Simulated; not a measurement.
{"material": "ScAgGe", "space_group": "P-62m (189)", "method": "Plane-wave PAW DFT in our DFT code, on a perfect, fully ordered crystal, which may really be disordered, or stable only at another pressure or temperature. The main method, r²SCAN, relaxed it at 0 K within its space group, and searched its primitive cell for a lower electronic or magnetic state. Its Fermi surface is in r²SCAN, PBEsol, LAK (the meta-GGA of Lebeda, Aschebrock and Kümmel), HSE06 and r²SCAN with spin–orbit coupling, all from that structure and any moments, with no further search. Spin–orbit coupling is left out unless it's named. The interpolated bands were cut into sheets at a row of energies, for a thermal mean at 295 K, and Chambers's formula was summed over the electrons' semiclassical orbits on them, without magnetic breakdown. Except in any section on phonons, the scattering isn't calculated. Every state is assumed to have either the same mean free path λ or the same relaxation time, whose size then cancels from the weak-field Hall coefficient.", "definitions": "The Hall tensor R is that of E = (R B) × J, and is negative for electrons. Its mean is a third of its trace. The Hall density is 1/|eR|, from that mean, and counts the carriers only for a single round pocket. ρλ is the resistivity times an equal path, and its mean is that of the mean conductivity. The Hall mobility is the size of the mean R over the mean resistivity, so in an anisotropic metal it mixes directions. It's left out where the anisotropy is extreme, or puts it above the mobility for every choice of axes. The ballistic conductance is per area of the named plane. x lies along a, y in the plane of a and b, and z at right angles to both.", "tests": "Our tests, as shares of a Hall tensor's largest component (or of 0.5e-10 m³/C, if that is more), for assumed scattering: in the main method, finer meshes and sheets moved about 4,000 metals' tensors at 0 K by a median 0.3%, about one in 100 by over 10%, and the worst by 56%. Our own sum over the triangles stands in for the orbits where the usual sheets failed, where ρλ differs over tenfold between directions, or where the tensors at 0 and 295 K lie very far apart. In PBEsol, VASP with BoltzTraP2 repeated 131 cells of up to 8 atoms within a median 2.5% for equal paths and 5% for equal times, though a tenth were over about 20% off, and the worst 73%. The finer settings moved the mean transverse magnetoresistance at 100 T nm by a median 0.3% of itself and up to 20%, where it's over 0.001%. HSE06's k-mesh is twice as coarse as the others', and neither it nor the phonons' meshes were tested.", "lab_check": "Our Hall coefficients missed their lab check, which was fixed beforehand for equal paths. In 15 nonmagnetic compounds at room temperature, two of them silicides and none an aluminide, the main method's differed from the measured ones by a median 59%, with one sign wrong, and 5 of 14 elements' signs were wrong too. For equal times the compounds' differed by 57%, with no sign wrong. With the phonons' own scattering they differed by 39%, with no sign wrong, in the 14 that gave a value. Most of the measurements are of films or were read off figures, and three doubtful ones were left out. Other studies of three of our worst misses, which we looked for only afterwards, differ from those used by up to tenfold and lie nearer to ours, so these figures may overstate our errors up to twofold.", "series": ["Crystals in P-62m with 1+2 Ge, 3 Sc and 3 X in the primitive cell: Hall coefficients"], "doubts": ["Some of these results are doubtful; see the notes after them."], "with_the_phonons'_scattering": "Its phonons weren't calculated, so its stability is unchecked too.", "Hall_coefficient_at_295_K_for_assumed_scattering_1e-10_m3_C": {"r²SCAN": {"equal_mean_free_paths": {"field along a": -42.5, "field along c": 60.5, "mean": -8.15}, "equal_relaxation_times": {"field along a": -3.35, "field along c": 88.3, "mean": 27.2}}, "PBEsol": {"equal_mean_free_paths": {"field along a": -26.2, "field along c": 60.1, "mean": 2.55}, "equal_relaxation_times": {"field along a": -11.0, "field along c": 68.2, "mean": 15.4}}, "LAK": {"equal_mean_free_paths": {"field along a": -43.1, "field along c": 64.1, "mean": -7.38}, "equal_relaxation_times": {"field along a": -16.2, "field along c": 75.4, "mean": 14.4}}, "HSE06": {"equal_mean_free_paths": {"field along a": -54.2, "field along c": 61.9, "mean": -15.5}, "equal_relaxation_times": {"field along a": -3.49, "field along c": 118.0, "mean": 37.0}}, "r²SCAN with spin–orbit coupling": {"equal_mean_free_paths": {"field along a": -44.9, "field along c": 62.6, "mean": -9.09}, "equal_relaxation_times": {"field along a": -2.7, "field along c": 88.4, "mean": 27.7}}}, "its_mean_for_equal_paths": {"sign": "The methods disagree on its sign.", "range_across_methods_1e-10_m3_C": 18.1, "as_percent_of_their_mean_size": 210.0, "equal_times_give_the_opposite_sign_in": ["r²SCAN", "LAK", "HSE06", "r²SCAN with spin–orbit coupling"]}, "by_band_in_r²SCAN_for_equal_paths": {"about": "The bands near the Fermi level, upwards in energy, but for those with next to no part. Two that a screw axis sticks together on a face of the zone count as one.", "bands": [{"percent_of_the_conductivity": 0.1, "part_of_the_mean_Hall_coefficient_1e-10_m3_C": 1.19}, {"percent_of_the_conductivity": 2.3, "part_of_the_mean_Hall_coefficient_1e-10_m3_C": 6.07}, {"percent_of_the_conductivity": 41.1, "part_of_the_mean_Hall_coefficient_1e-10_m3_C": 42.5}, {"percent_of_the_conductivity": 56.4, "part_of_the_mean_Hall_coefficient_1e-10_m3_C": -57.3}, {"percent_of_the_conductivity": 0.2, "part_of_the_mean_Hall_coefficient_1e-10_m3_C": -0.562}]}, "magnetoresistance": {"about": "The rise of the resistivity in a field, in % and to no finer than 0.001, for equal paths. It depends only on the field times the path. A mean is over fields and currents along x, y and z. These values have no lab check.", "transverse_mean": {"r²SCAN": {"100 T nm": 2.9, "1000 T nm": 120.0}, "PBEsol": {"100 T nm": 3.1, "1000 T nm": 94.0}, "LAK": {"100 T nm": 3.0, "1000 T nm": 120.0}, "HSE06": {"100 T nm": 3.2, "1000 T nm": 140.0}, "r²SCAN with spin–orbit coupling": {"100 T nm": 2.9, "1000 T nm": 120.0}}, "longitudinal_mean": {"r²SCAN": {"100 T nm": 1.1, "1000 T nm": 22.0}, "PBEsol": {"100 T nm": 1.1, "1000 T nm": 18.0}, "LAK": {"100 T nm": 1.0, "1000 T nm": 22.0}, "HSE06": {"100 T nm": 1.3, "1000 T nm": 25.0}, "r²SCAN with spin–orbit coupling": {"100 T nm": 1.0, "1000 T nm": 22.0}}, "in_r²SCAN_at_100_T_nm": {"field along x": {"current along x": 1.6, "current along y": 4.7, "current along z": 3.2}, "field along y": {"current along x": 4.8, "current along y": 1.5, "current along z": 3.2}, "field along z": {"current along x": 0.74, "current along y": 0.74, "current along z": 0.054}}}, "Fermi_surface": {"r²SCAN": {"rho_lambda_1e-16_ohm_m2": {"along a": 161.0, "along c": 48.2, "mean": 90.5}, "mean_speed_1e5_m_s": 3.26, "ballistic_conductance_1e15_S_m2": {"(0001)": 0.122, "(10-10)": 0.0552, "(11-20)": 0.0541, "(10-11)": 0.107}}, "PBEsol": {"rho_lambda_1e-16_ohm_m2": {"along a": 107.0, "along c": 43.8, "mean": 72.2}, "mean_speed_1e5_m_s": 3.0, "ballistic_conductance_1e15_S_m2": {"(0001)": 0.139, "(10-10)": 0.0786, "(11-20)": 0.0774, "(10-11)": 0.127}}, "LAK": {"rho_lambda_1e-16_ohm_m2": {"along a": 147.0, "along c": 49.0, "mean": 88.3}, "mean_speed_1e5_m_s": 3.37, "ballistic_conductance_1e15_S_m2": {"(0001)": 0.121, "(10-10)": 0.0592, "(11-20)": 0.0582, "(10-11)": 0.108}}, "HSE06": {"rho_lambda_1e-16_ohm_m2": {"along a": 205.0, "along c": 51.8, "mean": 103.0}, "mean_speed_1e5_m_s": 3.84, "ballistic_conductance_1e15_S_m2": {"(0001)": 0.111, "(10-10)": 0.0446, "(11-20)": 0.0436, "(10-11)": 0.0967}}, "r²SCAN with spin–orbit coupling": {"rho_lambda_1e-16_ohm_m2": {"along a": 161.0, "along c": 49.0, "mean": 91.5}, "mean_speed_1e5_m_s": 3.23, "ballistic_conductance_1e15_S_m2": {"(0001)": 0.12, "(10-10)": 0.055, "(11-20)": 0.0539, "(10-11)": 0.106}}}, "at_0_K": {"Hall_coefficient_1e-10_m3_C": {"r²SCAN": {"equal_mean_free_paths": {"field along a": -54.7, "field along c": 45.0, "mean": -21.5}, "equal_relaxation_times": {"field along a": -7.14, "field along c": 92.4, "mean": 26.0}}, "PBEsol": {"equal_mean_free_paths": {"field along a": -32.4, "field along c": 56.0, "mean": -2.9}, "equal_relaxation_times": {"field along a": -17.6, "field along c": 61.5, "mean": 8.79}}, "LAK": {"equal_mean_free_paths": {"field along a": -44.0, "field along c": 78.5, "mean": -3.17}, "equal_relaxation_times": {"field along a": -20.0, "field along c": 77.2, "mean": 12.4}}, "HSE06": {"equal_mean_free_paths": {"field along a": -64.5, "field along c": 60.4, "mean": -22.8}, "equal_relaxation_times": {"field along a": -7.59, "field along c": 126.0, "mean": 36.8}}, "r²SCAN with spin–orbit coupling": {"equal_mean_free_paths": {"field along a": -50.5, "field along c": 64.2, "mean": -12.2}, "equal_relaxation_times": {"field along a": -7.22, "field along c": 92.9, "mean": 26.2}}}, "largest_change_of_a_component_with_finer_meshes_and_sheets_in_r²SCAN": {"equal_mean_free_paths": {"1e-10_m3_C": 0.22, "percent_of_the_largest_component": 0.4}, "equal_relaxation_times": {"1e-10_m3_C": 0.12, "percent_of_the_largest_component": 0.1}}}, "copper_calculated_likewise": {"Hall_coefficient_at_295_K_1e-10_m3_C": {"with_the_phonons'_scattering": {"r²SCAN": -0.399, "PBEsol": -0.389, "RPBE": -0.477}, "equal_mean_free_paths": {"r²SCAN": -0.357, "PBEsol": -0.358, "LAK": -0.35, "HSE06": -0.375}, "equal_relaxation_times": {"r²SCAN": -0.452, "PBEsol": -0.453, "LAK": -0.444, "HSE06": -0.472}}, "transverse_magnetoresistance_at_100_T_nm_percent": {"r²SCAN": 0.027, "PBEsol": 0.027, "LAK": 0.027, "HSE06": 0.028}}, "structure_in_r²SCAN": {"conventional_cell": {"lengths_A": [6.885, 6.885, 4.0282], "angles_deg": [90.0, 90.0, 120.0]}, "primitive_vectors_A": [[6.885, 0.0, 0.0], [-3.4425, 5.9626, 0.0], [0.0, 0.0, 4.0282]], "fractional_sites": [["Sc", 0.4163, 0.0, 0.0], ["Sc", 0.0, 0.4163, 0.0], ["Sc", 0.5837, 0.5837, 0.0], ["Ag", 0.746, 0.0, 0.5], ["Ag", 0.0, 0.746, 0.5], ["Ag", 0.254, 0.254, 0.5], ["Ge", 0.0, 0.0, 0.0], ["Ge", 0.3333, 0.6667, 0.5], ["Ge", 0.6667, 0.3333, 0.5]]}, "notes_on_the_results": {"doubts": ["The mean Hall coefficient's sign depends on the scattering: r²SCAN's for equal paths is the opposite of that for equal times, and so may be wrong.", "In r²SCAN its bands' parts of the mean Hall coefficient for equal paths nearly cancel, so unequal scattering could change even its sign.", "In r²SCAN its ρλ differs 3.3-fold between directions, so a polycrystal's Hall coefficient can lie far from this mean."]}, "run_times": ["r²SCAN relaxation of the crystal, with a search for lower electronic states, in our DFT code (9 atoms): 64 s on 32 vCPUs (AMD EPYC).", "r²SCAN Fermi sheets at 295 K, with their orbits in a magnetic field, in our DFT code (9 atoms): 79 s on 16 vCPUs (AMD EPYC 9R45).", "r²SCAN Fermi sheets at 0 K, with their orbits in a magnetic field, in our DFT code, 2 runs (9 atoms): 21 to 67 s each on 16 vCPUs (AMD EPYC 9755, Intel Xeon).", "PBEsol Fermi sheets at 295 K, with their orbits in a magnetic field, in our DFT code (9 atoms): 64 s on 16 vCPUs (AMD EPYC).", "PBEsol Fermi sheets at 0 K, with their orbits in a magnetic field, in our DFT code (9 atoms): 12 s on 16 vCPUs (AMD EPYC).", "LAK Fermi sheets at 295 K, with their orbits in a magnetic field, in our DFT code (9 atoms): 79 s on 16 vCPUs (AMD EPYC).", "LAK Fermi sheets at 0 K, with their orbits in a magnetic field, in our DFT code (9 atoms): 17 s on 16 vCPUs (AMD EPYC).", "HSE06 Fermi sheets at 295 K, with their orbits in a magnetic field, in our DFT code (9 atoms): 220 s on 16 vCPUs (AMD EPYC 9755).", "HSE06 Fermi sheets at 0 K, with their orbits in a magnetic field, in our DFT code (9 atoms): 97 s on 16 vCPUs (Intel Xeon).", "r²SCAN with spin–orbit coupling Fermi sheets at 295 K, with their orbits in a magnetic field, in our DFT code (9 atoms): 169 s on 16 vCPUs (AMD EPYC 9755).", "r²SCAN with spin–orbit coupling Fermi sheets at 0 K, with their orbits in a magnetic field, in our DFT code (9 atoms): 73 s on 16 vCPUs (Intel Xeon)."]}